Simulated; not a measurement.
{"formula": "Mg13Ir", "space_group": "C2/m", "property": "orbital make-up of the electronic states", "method": {"name": "r²SCAN, with Löwdin's projections of the states", "program": "our DFT code", "known_error": "In our tests on 61 crystals, our DFT code and VASP agreed within 0.05 eV on a centre and 1 point on a share nine times in ten, but another choice of orbitals often changes a share by 10 to 60% of itself, and typically moves a centre by 0.1 eV, or by 0.3 for an early metal's d and 0.7 for a metal's p."}, "notes": ["Our DFT code projects the states on free atoms' orbitals, made orthogonal by Löwdin's method, and our own script averages over energy, so counts and shares are approximate.", "A shell's centre is the mean energy of the middle 80% of its filled states, over all its element's atoms, and its marks are the means around their 10% and 90% points. Its count includes its share of the bonds, so a formally empty shell has one too.", "Energies are from the Fermi level, and states are counted down to −12 eV. A shell may have gaps between its marks, so its centre is a mean and needn't be a level. Weight in a distant band can pull a mark far out, and the centre too.", "Densities of states are of both spins, and are converged to about 5%, except beside narrow peaks and in dips. Those at the Fermi level are averaged over about 0.1 eV, so beside a steep edge they take in its tail.", "These states are calculated without spin–orbit coupling, which would split Ir 5d."], "caution": "Some of these results are doubtful; see the notes after them.", "values": {"filled_shells": {"Ir 5d": {"electrons_per_atom": 8.7, "centre_eV": -2.55, "lower_mark_eV": -3.5, "upper_mark_eV": -1.3}}, "states_at_the_fermi_level_per_eV_per_atom": 0.31, "mean_states_per_eV_per_atom_in_ranges_from_the_fermi_level": {"−1.5 to 0 eV": 0.39, "−0.3 to 0 eV": 0.29, "0 to 0.3 eV": 0.34, "0 to 1.5 eV": 0.36}, "shares_at_the_fermi_level_percent": {"Ir 5d": 7, "the rest": 93}, "states_at_the_fermi_level_per_eV_per_atom_of_its_element": {"Ir 5d": 0.3}}, "structure": {"cell": {"a": 12.269, "b": 8.689, "c": 5.637, "beta": 101.72}, "sites": [["Mg", "2a", 0, 0, 0], ["Mg", "4i", 0.2169, 0, 0.3746], ["Mg", "4i", 0.3866, 0, 0.0789], ["Mg", "8j", 0.0755, 0.2855, 0.3153], ["Mg", "8j", 0.1714, 0.1715, 0.8034], ["Ir", "2c", 0, 0, 0.5]], "relaxed_in": "r²SCAN", "starting_structure": "a calculated one, made by putting other elements into a structure from the Materials Project or the Crystallography Open Database and relaxing it with the learned potential PET-OMat"}, "ground_state": {"method": "r²SCAN", "program": "our DFT code", "energy_above_hull_meV_per_atom": 6, "magnetic_order": "none"}, "notes_on_the_results": {"notes": ["Within 1.5 eV of the Fermi level the density of states, per eV and atom and averaged over about 0.1 eV, is highest (0.50) at −1.30 eV. Within 1.5 eV of the Fermi level it is lowest (0.28) at −0.15 eV.", "The rest of the states lies in shells that aren't named, such as most elements' outer s, or in no orbital, as between the atoms. At the Fermi level it is so large that the named shells are a poor description. Most metals' empty p shells aren't projected on, so their neighbours' counts and shares take in part of that weight."]}, "run_times": {"this_property": ["Our DFT code, r²SCAN single point with density of states (14 atoms, 175 k-points, 1,200-point k-mesh for the density of states): 38 s on 16 vCPUs (AMD EPYC)."]}}